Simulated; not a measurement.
{"formula": "CsNbSBr4", "space_group": "C2", "property": "effective masses", "method": {"name": "r²SCAN+rVV10 without spin–orbit coupling or phonons, as the bare bands' conductivity masses, averaged over each edge's carriers at 300 K", "program": "The DFT code and BoltzTraP2 26.3.1", "known_error": "In our tests against HSE06 with spin–orbit coupling, r²SCAN's mean masses were 8% off for the electrons of 12 semiconductors and 13% off for the holes of nine, which were mostly too light."}, "notes": ["A carrier's mass is the harmonic mean over directions.", "The distance to the next band is the least at one k-point, among the states within 0.1 eV of the edge.", "Coordinates of k are in the reciprocal axes of the conventional cell.", "The remaining notes are on the crystal's structure and ground state.", "The gap of a halide in r²SCAN+rVV10 is typically 25 to 35% too narrow, by our tests."], "caution": "The crystal's structure or ground state is in some doubt; see the notes after the results.", "values": {"electron_mass_mₑ": 2.0, "electron_masses_by_direction_mₑ": {"at 6° from c": 0.91, "at 6° from the normal to the bc plane": 4.1, "along b": 6.1}, "electron_density_of_states_mass_mₑ": 2.3, "effective_density_of_conduction_states_at_300_K_per_cm3": 8.9e+19, "conduction_bottom_at": "zone-boundary point k = (1, 0, 0)", "distance_to_the_next_conduction_band_eV": 0.7, "hole_mass_mₑ": 2.7, "hole_masses_by_direction_mₑ": {"along b": 1.6, "at 4° from [10−1]": 3.0, "at 24° from [101]": 6.1}, "hole_density_of_states_mass_mₑ": 7.1, "effective_density_of_valence_states_at_300_K_per_cm3": 4.8e+20, "valence_top_at": "near k = (0.76, 0.42, 0.12)", "distance_to_the_next_valence_band_eV": 0.02}, "structure": {"cell": {"a": 11.919, "b": 5.409, "c": 7.453, "beta": 110.03}, "sites": [["Cs", "2a", 0, 0, 0], ["Nb", "2b", 0, 0.4113, 0.5], ["S", "2b", 0, 0.0142, 0.5], ["Br", "4c", 0.152, 0.5076, 0.3429], ["Br", "4c", 0.1605, 0.5091, 0.8207]], "relaxed_in": "r²SCAN+rVV10", "starting_structure": "a calculated one, made by putting other elements into a structure from the Materials Project or the Crystallography Open Database and relaxing it with the learned potential PET-OMat"}, "ground_state": {"method": "r²SCAN+rVV10", "program": "dft", "energy_above_hull_meV_per_atom": 27, "magnetic_order": "none"}, "notes_on_the_results": {"notes": ["The remaining notes are on the crystal's structure and ground state.", "The crystal's strongest bonds, judged by their lengths, formed layers before its relaxation, and now form a three-dimensional network."]}, "run_times": {"this_property": ["r²SCAN+rVV10 single point with band energies, 2 runs (7 atoms, 36 k-points): 17 s (bands at 1 k-point) and 34 s (bands at 72 k-points) on 4 vCPUs (Intel Xeon).", "r²SCAN+rVV10 single point with band energies, 4 runs (7 atoms, 36 k-points): from 8 s (bands at 293 k-points) to 13 s (bands at 269 k-points) on 16 vCPUs, summing to 40 s.", "BoltzTraP2, band interpolation and Boltzmann transport (7 atoms, 4 bands, 594 irreducible k-points): 9 s on 4 vCPUs (AMD EPYC).", "Together these used 15 vCPU-minutes."]}}